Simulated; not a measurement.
{"formula": "SrGa", "space_group": "Cmcm", "property": "relaxed structure and formation energy", "method": {"name": "r²SCAN", "program": "dft", "known_error": "On alloys and other crystals with few anions or none in our tests, it missed measured formation enthalpies by 0.05 eV per atom and volumes by 1.5% on average. Its competing phases and elements may have used any of our builds. Put on one zero, their energies agreed within 0.13 meV per atom in nine of ten, but about one magnetic run in fifty ended in another state."}, "notes": ["A learned potential took the relaxation's first steps, and DFT finished it. No distortion of lower symmetry was looked for, except any that an order of spins or orbitals brings, so the crystal may be unstable against one.", "The hull is built from a list of measured and predicted phases of these elements, in the same method. Most of those were relaxed by a learned potential and then loosely by DFT, which in a few left the potential's cell as it was.", "The states at the Fermi level are averaged over about 0.1 eV.", "The formation energy is relative to fcc Sr (ferromagnetic in r²SCAN, unlike the real metal; the moments lower that metal by about 8 meV per Sr atom) and α-Ga."], "values": {"formation_energy_eV_per_atom": -0.477, "energy_above_hull_meV_per_atom": 25, "cohesive_energy_eV_per_atom": 2.79, "band_gap_eV": 0.0, "states_at_fermi_level_per_eV_per_atom": 0.8, "unenhanced_sommerfeld_coefficient_mJ_per_K2_per_mol_of_atoms": 1.89, "density_g_per_cm3": 4.18, "volume_Å3_per_atom": 31.27, "magnetic_order": "none", "dimensions_of_bonding": 3, "is_polar": false, "nearest_neighbours_Å": {"Ga–Ga": 2.59, "Sr–Ga": 3.36}, "neighbours": {"Sr": "7 Ga (2 at 3.36, 4 at 3.41 and 1 at 3.55 Å) and 6 Sr (2 at 4.00 and 4 at 4.15 Å)", "Ga": "2 Ga at 2.59 Å (117° apart) and 7 Sr (2 at 3.36, 4 at 3.41 and 1 at 3.55 Å)"}, "lowest_mixture_of_other_formulas": [{"formula": "Sr8Ga7", "space_group": "P2_13", "share_of_atoms": 0.833, "formation_energy_eV_per_atom": -0.481, "structure_is_from": "the Materials Project"}, {"formula": "SrGa2", "space_group": "P6/mmm", "share_of_atoms": 0.167, "formation_energy_eV_per_atom": -0.602, "structure_is_from": "the Materials Project"}], "energy_above_that_mixture_meV_per_atom": 25}, "structure": {"cell": {"a": 4.801, "b": 11.803, "c": 4.415}, "sites": [["Sr", "4c", 0, 0.1414, 0.25], ["Ga", "4c", 0, 0.4425, 0.25]], "relaxed_in": "r²SCAN", "before_relaxation": {"source": "a calculated one from the Alexandria database", "space_group": "Cmcm", "cell": {"a": 4.758, "b": 11.897, "c": 4.478}, "sites": [["Sr", "4c", 0, 0.1425, 0.25], ["Ga", "4c", 0, 0.4406, 0.25]]}}, "notes_on_the_results": {"notes": ["Another structure of this formula, one built by analogy with a form of EuGa, in space group P-1, lies 10 meV per atom above the crystal.", "The relaxed crystal is itself among the listed phases, one built by analogy with a form of CaGa.", "No lower state came from starting with parallel or opposed spins. The first, coarse run had moments, which died in the relaxation."]}, "run_times": {"relaxation_and_ground_state": ["The learned potential PET-MAD, first guess at the structure, which DFT may not use (4 atoms): 24 s on 4 vCPUs (Intel Xeon).", "r²SCAN single point, 8 runs: from 5 s (4 atoms, 256 k-points, spin-polarised, light settings) to 26 s (8 atoms, 128 k-points, spin-polarised, light settings) on 4 vCPUs, summing to 2.2 min.", "r²SCAN single point (8 atoms, 128 k-points, spin-polarised, light settings): 18 s on 16 vCPUs (Intel Xeon).", "r²SCAN relaxation, 3 runs (4 atoms): from 6 s to 28 s (both of those: 336 k-points, spin-polarised, 5 steps) on 16 vCPUs, summing to 48 s.", "r²SCAN single point with band energies (4 atoms, 420 k-points, bands at 268 k-points): 7 s on 4 vCPUs (AMD EPYC).", "Together these used 28 vCPU-minutes."]}}